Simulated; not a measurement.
{"formula": "InSnF5", "space_group": "Immm", "property": "relaxed structure and formation energy", "method": {"name": "r²SCAN", "program": "dft", "known_error": "On oxides and halides in our tests, it missed measured formation enthalpies by 0.07 eV per atom and volumes by 1% on average. Its competing phases and elements may have used any of our builds. Put on one zero, their energies agreed within 0.13 meV per atom in nine of ten, but about one magnetic run in fifty ended in another state."}, "notes": ["A learned potential took the relaxation's first steps, and DFT finished it. No distortion of lower symmetry was looked for, except any that an order of spins or orbitals brings, so the crystal may be unstable against one.", "The values with spin–orbit coupling rest on a further run, with no atom moved. All the others leave it out.", "The hull is built from a list of measured and predicted phases of these elements, in the same method. Most of those were relaxed by a learned potential and then loosely by DFT, which in a few left the potential's cell as it was.", "A label such as F1 counts that element's sites, in the structure's order.", "Our list of phases has no other structure of this formula, so none was compared.", "The gap of a halide in r²SCAN is typically 25 to 35% too narrow, by our tests."], "structure": {"cell": {"a": 4.169, "b": 6.954, "c": 8.656}, "sites": [["In", "2a", 0, 0, 0], ["Sn", "2c", 0.5, 0.5, 0], ["F", "2b", 0, 0.5, 0.5], ["F", "4g", 0, 0.3009, 0], ["F", "4i", 0, 0, 0.2371]], "relaxed_in": "r²SCAN", "before_relaxation": {"source": "a calculated one from the Alexandria database", "space_group": "Immm", "cell": {"a": 4.216, "b": 7.082, "c": 8.75}, "sites": [["In", "2a", 0, 0, 0], ["Sn", "2c", 0.5, 0.5, 0], ["F", "2b", 0, 0.5, 0.5], ["F", "4g", 0, 0.3002, 0], ["F", "4i", 0, 0, 0.2378]]}}, "values": {"formation_energy_eV_per_atom": -2.551, "energy_above_hull_meV_per_atom": 83, "cohesive_energy_eV_per_atom": 3.99, "band_gap_eV": 2.81, "gap_is_direct": false, "least_direct_gap_eV": 3.97, "density_g_per_cm3": 4.35, "volume_Å3_per_atom": 17.92, "magnetic_order": "none", "formation_energy_with_spin_orbit_eV_per_atom": -2.544, "band_gap_with_spin_orbit_eV": 2.78, "least_direct_gap_with_spin_orbit_eV": 3.94, "dimensions_of_bonding": 3, "is_polar": false, "nearest_neighbours_Å": {"In–F": 2.05, "Sn–F": 2.28}, "neighbours": {"In": "6 F (2 at 2.05, 2 at 2.08 and 2 at 2.09 Å) [InF₆ octahedron]", "Sn": "6 F (2 at 2.28 and 4 at 2.50 Å) [SnF₆ octahedron, angles 67 to 113°]", "F1": "2 In at 2.08 Å (180° apart)", "F2": "1 In at 2.09 Å and 2 Sn at 2.50 Å", "F3": "1 In at 2.05 Å and 1 Sn at 2.28 Å (In–F–Sn 180°)"}, "lowest_mixture_of_other_formulas": [{"formula": "InF3", "space_group": "R-3c", "share_of_atoms": 0.571, "formation_energy_eV_per_atom": -2.804, "structure_is_from": "the Materials Project"}, {"formula": "SnF2", "space_group": "Pbcn", "share_of_atoms": 0.429, "formation_energy_eV_per_atom": -2.406, "structure_is_from": "our own calculations"}], "energy_above_that_mixture_meV_per_atom": 83}, "notes_on_the_results": {"notes": ["Through its 6 F, In shares corners with 2 In (In–F–In 180°) and 6 Sn. Through its 6 F, Sn shares edges with 2 Sn, and corners with 6 In.", "The formation energy is relative to tetragonal In, grey Sn and F₂ molecules.", "The SnF₂ in the mixture lies 4 meV per atom below a measured form, which is in space group C2/c (COD 1523455).", "The relaxed crystal is itself among the listed phases, one from Alexandria.", "No moments survive from a start with parallel spins.", "The band gap is indirect, from the zone-boundary point k = (0.5, 0.5, 0) to the zone-boundary point k = (0, 0.5, 0.5). The least direct gap lies at a point near k = (0.02, 0.61, 0.29). Here k is in the reciprocal axes of the conventional cell."]}, "run_times": {"relaxation_and_ground_state": ["The learned potential PET-MAD, first guess at the structure, which DFT may not use (7 atoms): 15 s on 4 vCPUs (AMD EPYC).", "r²SCAN single point, 2 runs (7 atoms): 5 s (45 k-points) and 8 s (80 k-points, spin-polarised) on 4 vCPUs (AMD EPYC).", "r²SCAN relaxation, 2 runs (7 atoms): 9 s (288 k-points, 2 steps) and 10 s (80 k-points, 6 steps) on 4 vCPUs (AMD EPYC).", "r²SCAN single point with band energies, 3 runs (7 atoms, 80 k-points): from 7 s (bands at 10 k-points) to 11 s (bands at 102 k-points) on 4 vCPUs (AMD EPYC), summing to 26 s.", "r²SCAN+SOC single point with band energies (7 atoms, 45 k-points, bands at 12 k-points): 8 s on 4 vCPUs (AMD EPYC).", "Together these used 5.4 vCPU-minutes."]}}